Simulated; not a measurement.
{"formula": "AgAlSeS", "space_group": "Cc", "property": "point defect", "of": {"defect": "Ag vacancy"}, "method": {"name": "r²SCAN supercell at one k-point, searched from several starting structures in PBEsol, corrected for its size, and set against HSE06's band edges", "program": "VASP 6.6.1, with our DFT code for the band edges and the permittivity, and pydefect 0.10.1 for the correction", "known_error": "This sort of defect wasn't checked systematically, but donors' levels deeper than 0.1 eV were 0.4 eV from measured ones on average, and anion vacancies' 0.6 eV, and localised holes were up to 0.8 eV too deep; formation energies were 0.5 eV off for Schottky and Frenkel pairs, nearly all in halides, and a like calculation of neutral oxygen vacancies was 0.8 eV off."}, "notes": ["Charges from +1 to −1 were calculated, in a supercell of 48 atoms whose images lie 10.7 Å apart. There, at one mean-value k-point, away from Γ, VASP relaxed six defect structures with PBEsol, and then, with r²SCAN, the best at each charge that the defect held. A relaxation stops, often at its first step in the second functional, once it is predicted to gain under 4 meV more in the first or 8 meV in the second, and that gain is counted. One that runs out of steps may have up to 50 meV left. The size correction (after Kumagai and Oba) uses a static permittivity of 7.8 to 8.3 by axis.", "The remaining notes are on the crystal's structure and ground state.", "r²SCAN puts Cu's and Ag's filled d levels too high, so such a compound's gap is typically 0.6 to 1.1 eV too narrow, and can close."], "caution": "Some of these results are doubtful; see the notes after them.", "structure": {"cell": {"a": 8.291, "b": 8.303, "c": 6.677, "beta": 127.36}, "sites": [["Ag", "4a", 0, 0.1414, 0], ["Al", "4a", 0.016, 0.3799, 0.5011], ["Se", "4a", 0.1545, 0.1399, 0.747], ["S", "4a", 0.1173, 0.4013, 0.2543]], "relaxed_in": "r²SCAN", "starting_structure": "a calculated one, made by putting other elements into a structure from the Materials Project or the Crystallography Open Database and relaxing it with the learned potential PET-OMat"}, "values": {"host_band_gap_eV": 2.68, "stable_charges": [0, -1], "further_charges_may_be_stable": true, "transition_levels": [{"charges": "0/-1", "above_valence_band_eV": 0.43, "below_conduction_band_eV": 2.25}], "formation_energy_with_fermi_level_at_valence_band_top_eV": {"0": 0.92, "-1": 1.36}, "formation_energy_with_fermi_level_in_mid_gap_eV": 0.01, "growth_for_these_energies": {"favours_the_defect": "most", "chemical_potentials_from_elements_at_0_K_eV": {"Ag": -0.37}, "in_equilibrium_with": ["elemental Se", "solid AgAlS₂ from the Materials Project", "solid AgAlSe₂ from the Materials Project", "solid Al₂S₃ from the Materials Project"]}, "opposite_growth": {"chemical_potentials_from_elements_at_0_K_eV": {"Ag": 0.0}, "in_equilibrium_with": ["elemental Ag"], "adds_to_formation_energy_eV": 0.37}, "unpaired_electrons": {"0": 1, "-1": 0}}, "ground_state": {"method": "r²SCAN", "program": "our DFT code", "energy_above_hull_meV_per_atom": 4, "magnetic_order": "none"}, "notes_on_the_results": {"notes": ["Aligned by the mean electrostatic potential, HSE06's valence-band top lies 0.47 eV below r²SCAN's, and its conduction-band bottom 0.11 eV above r²SCAN's, whose gap is 2.10 eV with the supercell's settings. Unless it is said below, a deep level stays put while those edges move, so its depth changes by that edge's shift.", "At the level (0/−1) the hole is localised on and around one Ag (one with 2 S and 2 Se neighbours), though it is at the point of spreading. Its energy is taken from the orbital that it empties, in the distorted cell with that orbital filled, since r²SCAN would spread it out, and moves with the valence-band top from r²SCAN to HSE06. In our tests holes that spread this far over their neighbours came out 0.2 to 0.3 eV too deep in a cell of the usual size. It isn't known whether the defect can turn positive, since no starting structure put a second hole into the first one's distortion.", "At a charge of −1, its 2 nearest S (at first 2.55 Å away) move about 0.05 Å inwards, and its 2 nearest Se (at first 2.68 Å away) move about 0.15 Å inwards. At a charge of 0 the defect has the localised hole. 28% of its orbital is on one Ag, with 39% in all on two Se nearby. The Ag's 2 bonds to S, of 2.59 Å, shorten by 0.01 Å, and its 2 bonds to Se, of 2.66 to 2.69 Å, shorten by between 0.04 and 0.08 Å.", "These energies put the crystal 4 meV per atom above its competing phases of other formulas, which is within the functional's error, so it is taken as level with them, which narrows the chemical potentials' range or fixes them.", "The following capture's numbers are only for information, and aren't settled, since the carrier is loosely trapped, and in GaN such a one's emission came out 0.8 eV too low. At a charge of 0 the defect can capture an electron from the conduction-band bottom, which frees 2.25 eV. The atoms then move, by 2.8 amu^½ Å in mass-weighted distance, and give 0.25 eV to phonons, so the emission peaks at 2.00 eV. Of that relaxation, 0.09 eV is the correction for the cell's size, mostly for the ions' polarisation beyond it. The motion and its forces are only those within the cell. By the forces that set off that motion, the phonons' mean energy is 37 meV, and so the Huang–Rhys factor is 7.0. That makes the band 0.23 eV wide at half its height in the cold, and 0.29 eV at 300 K. The two states' parabolas cross 3.9 eV up, which is the classical barrier to capture without light. Any error in HSE06's gap passes into these energies.", "With the Fermi level less than 1.33 eV below the conduction-band bottom its energy is below zero, so it would form until it had pushed the Fermi level back.", "HSE06 often makes so wide a gap too narrow, by a few tenths of an eV or, in the widest, by over 2 eV, so levels may lie further from one edge or both than is given, and one just inside the true gap may be missed. The edges' error also passes into the formation energies of charged states, and of those with a shallow or localised carrier."]}, "run_times": {"this_property": ["Our DFT code, r²SCAN single point (8 atoms, 60 k-points): 10 s on 4 vCPUs (AMD EPYC).", "Our DFT code, HSE06 single point with band energies (8 atoms, 60 k-points, bands at 3 k-points): 54 s on 16 vCPUs (AMD EPYC).", "Our DFT code, r²SCAN single point with band energies (8 atoms, 5×5×5 k-mesh, bands at 4 k-points): 14 s on 4 vCPUs (AMD EPYC).", "Our DFT code, r²SCAN DFPT Γ-point phonons, permittivity and Born charges with their ground state (8 atoms, 80 k-points, further k-points of its own for the field's response): 42 s on 16 vCPUs (AMD EPYC).", "pydefect, finite-size charge corrections, 12 runs: 2 to 3 s each on 4 vCPUs (AMD EPYC), summing to 34 s.", "Its runs, timed or not, include those on the perfect crystal, and any on an element, but not those behind its hull of competing phases."]}}